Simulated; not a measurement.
{"formula": "Tl2Sn(PO4)2", "space_group": "P-3", "property": "refractive index and optical absorption", "method": {"name": "r²SCAN by independent particles, moved to HSE06's gap, without excitons, local fields, phonons or spin–orbit coupling", "program": "dft", "known_error": "In our tests on 54 crystals with direct gaps over 1.2 eV, it missed the refractive index measured below the gap by 3% on average, while Abbe numbers were about a quarter too high, and absorption near the edge was often only half the measured."}, "notes": ["If p, d or f levels of Tl form a band edge, spin–orbit coupling mixes them, which can brighten a weak or forbidden transition, though not one that parity forbids.", "The onsets share the error of HSE06's gap. In our tests on 56 compounds of Tl, Pb or Bi, HSE06 without spin–orbit coupling missed the measured gap by 0.5 eV on average, and was usually too wide.", "The remaining notes are on the crystal's structure and ground state.", "The gap in r²SCAN is typically 20 to 30% too narrow, by our tests.", "With spin–orbit coupling a gap in r²SCAN is usually too narrow, so it needn't be nearer the real one than the gap without."], "caution": "Some of these results are doubtful; see the notes after them.", "values": {"refractive_index_at_long_wavelengths": 1.8, "electronic_permittivity": 3.25, "refractive_index_at_589_nm": 1.84, "refractive_index_at_589_nm_by_polarisation": {"across c": 1.84, "along c": 1.83}, "birefringence_at_long_wavelengths": 0.01, "birefringence_at_589_nm": 0.014, "abbe_number": 33, "onset_of_direct_absorption_at_1_per_μm_eV": 5.07, "onset_above_band_gap_eV": 0.1, "onset_of_direct_absorption_at_10_per_μm_eV": 5.19, "direct_absorption_at_589_nm_per_μm": 0, "efficiency_of_an_ideal_solar_cell_0.5_μm_thick_by_direct_absorption_percent": 0.0}, "structure": {"cell": {"a": 4.97, "c": 9.744}, "sites": [["Tl", "2d", "1/3", "2/3", 0.3586], ["Sn", "1a", 0, 0, 0], ["P", "2d", "1/3", "2/3", 0.8241], ["O", "2d", "1/3", "2/3", 0.6681], ["O", "6g", 0.0579, 0.3567, 0.876]], "relaxed_in": "r²SCAN", "starting_structure": "a guess, made by putting other elements into another crystal's structure, and relaxing or resizing it with learned potentials"}, "ground_state": {"method": "r²SCAN", "program": "dft", "energy_above_hull_meV_per_atom": 0, "magnetic_order": "none"}, "notes_on_the_results": {"notes": ["Every transition is moved up by 0.77 eV, which makes the least direct gap 5.05 eV, as in HSE06. The band gap in HSE06 is 4.97 eV, and without phonons nothing is absorbed between the two.", "The transition across r²SCAN's least direct gap, at L, is forbidden or nearly so: its Kane energy 2|p|²/m is under 0.01 eV. The first transition at that point whose mean Kane energy is 1 eV or more lies 0.17 eV higher.", "The polarisations' onsets lie close together: their spread, from where one reaches 1 per μm to where all do, is 0.06 eV.", "Up to 12 eV, the mean ε₂, smoothed by 0.1 eV, has 5 peaks, of which the lowest in energy and the most prominent are 1.5 at 5.4 eV, 3.6 at 6.5 eV, 4.0 at 7.6 eV and 2.4 at 9.6 eV.", "Spin–orbit coupling, which is left out, narrows the least direct gap by 0.15 eV, and may move the onsets by as much."]}, "run_times": {"this_property": ["HSE06 single point with band energies (13 atoms, 32 k-points, bands at 1 k-point): 29 s on 16 vCPUs (Intel Xeon).", "r²SCAN single point with independent-particle optics (13 atoms, 96 k-points, 93 bands, k·p interpolation between the k-points): 56 s on 4 vCPUs (Intel Xeon).", "r²SCAN single point with independent-particle optics (13 atoms, 96 k-points, 1 k-point for the optics, 25 empty bands): 27 s on 4 vCPUs (Intel Xeon).", "Together these used 13 vCPU-minutes."]}}